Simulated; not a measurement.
{"formula": "Pu3F8", "space_group": "Pm-3m", "property": "Bader charges", "method": {"name": "r²SCAN+U (U = 1 eV on Pu), with Bader's analysis of the density", "program": "our DFT code", "known_error": "In our tests on over 100 crystals, our DFT code's and VASP's mean charges of an element differed by 0.01 e in the median, and by about 0.3 e at most, in perchlorates, where our DFT code's match a calculation with all the electrons."}, "notes": ["A Bader charge is not an oxidation state: in a salt it's usually smaller, and in an alloy it also counts how the atoms share the space.", "Our own script averages the atoms' charges, and gives any maximum of the density on a bond between two like atoms of a non-metal or metalloid to those atoms.", "Electrons between the atoms, as in an electride, count as an atom's unless the density has a maximum there.", "The values leave out spin–orbit coupling.", "The remaining notes are on the crystal's structure and ground state.", "The ground state's moments on plutonium are the spins alone, without the orbital moments that spin–orbit coupling brings. The real moments on plutonium, and their order, may be quite different, and in many such metals they vanish.", "An order of f orbitals can distort a crystal far more here than it really does.", "r²SCAN+U can choose the wrong magnetic order, or give one to a crystal that really has none."], "caution": "The crystal's structure or ground state is in some doubt; see the notes after the results.", "structure": {"cell": {"a": 5.739}, "sites": [["Pu", "3c", 0, 0.5, 0.5], ["F", "8g", 0.2638, 0.2638, 0.2638]], "relaxed_in": "r²SCAN+U (U = 1 eV on Pu)", "starting_structure": "a calculated one from the Alexandria database"}, "values": {"mean_charges_e": {"Pu": 2.15, "F": -0.81}, "mean_basin_volumes_Å3": {"Pu": 19.4, "F": 15.4}}, "ground_state": {"method": "r²SCAN+U", "program": "our DFT code", "energy_above_hull_meV_per_atom": 89, "magnetic_order": "ferromagnetic"}, "notes_on_the_results": {"notes": ["The basins leave out 4% of the cell, where the density is under 0.001 electrons per bohr³.", "The remaining notes are on the crystal's structure and ground state.", "The lowest calculated mixture of competing phases rests on the fitted energy of Pu, with which that metal's compounds can be off by 1 eV for each of its atoms. Alloys and other metal-rich compounds of Pu are left out in r²SCAN+U, and one of them might lower the mixture.", "An order of the f orbitals strains the crystal by up to 1.3% and shifts atoms by up to 0.05 Å, which is averaged out in the structure that is given.", "The crystal comes out as a metal with its U, which suits insulators: a U favours moments, and an order of charges or orbitals that would open a gap can be missed."]}, "run_times": {"this_property": ["Our DFT code, r²SCAN+U single point with Bader charges (11 atoms, 432 k-points, spin-polarised): 32 s on 16 vCPUs (AMD EPYC)."]}}